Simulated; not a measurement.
{"material": "monolayer GeSe on MoSi₂(110)", "family": "contacts to monolayer semiconductors", "design": {"channel": "GeSe", "contact": "MoSi2", "face": null}, "system": "monolayer GeSe on MoSi₂(110)", "channel": "GeSe", "contact": "MoSi₂", "contact_structure": "C11b", "contact_face": "(110)", "method": "One unstrained sheet on a slab of the contact, relaxed in r²SCAN+rVV10 by our DFT code, with 0.1 eV of Gaussian smearing, from a structure that the learned potential PET-MAD had chosen and relaxed. The free sheet's HSE06 band edges, with spin–orbit shifts from r²SCAN in VASP, are placed by the electrostatic potential at the sheet's innermost atoms. The values are the cells' weighted mean.", "check_against_measurements": {"summary": "Against published spectra of 18 monolayers on clean conductors (such as those of Bruix et al.), hole barriers were 0.20 eV off (root mean square, and 0.64 at worst), and the change from one channel to another 0.13 eV off, while three monolayer transistors' electron barriers (Xing et al. and Liu et al.) were 0.16 to 0.63 eV under the calculated ones. The change from one contact to another is much less sure: in those spectra it was 0.23 eV off, no better than predicting no change (0.20), and in devices, mostly of thicker flakes that were calculated as one sheet, it was 0.34 eV off against 0.42, a gain that rests on one laboratory's series, with only 5 of 14 large calculated changes measured at half their size or more. One more measured contact gave no result, as its relaxation didn't settle. A later comparison, with one spectrum each of MoSSe, WSSe, PtTe₂, phosphorene, arsenene and PbI₂ (such as that of Sakano et al.), was worse: their hole barriers were 0.38 eV off (0.73 for phosphorene), and a change of channel 0.41 eV, against 0.73 for predicting none. Beyond those, only the dichalcogenides of Mo and W, PtSe₂, InSe and GaSe were compared. The other properties, the metallic compounds and most of the other contacts weren't.", "properties": {"electron barrier": {"bar": "missed, with an error of 0.23 eV in a change of contact in spectra, against 0.20 for predicting no change, though it met the bar in devices and, over all the spectra, for a change of channel", "least_change_taken_as_resolved": "0.45 eV"}, "hole barrier": {"bar": "missed, with an error of 0.23 eV in a change of contact in spectra, against 0.20 for predicting no change, though it met the bar in devices and, over all the spectra, for a change of channel", "least_change_taken_as_resolved": "0.45 eV"}}, "failed": {"a barrier's change between two contacts, against spectra": "an error in a change of 0.23 eV, against a bar of 0.40 and 0.20 for predicting no change, though it beat that against devices"}}, "limits": "This is an ideal, clean and static contact to an undoped sheet, unlike a metal that is evaporated straight onto one. The free sheet's edges are moved rigidly, which leaves out the contact's screening of the gap and the mixing of their states. Barriers read from transistors can be far lower. Only pure Fe, Co and Ni have spin, and no charge density wave is looked for, though a contact's free top layer can relax into one. The sheet can shift one thin slab's work function by up to about 0.3 eV.", "caution": "Some of these results are doubtful; see the notes after them.", "definitions": "The electron barrier is the sheet's conduction edge less the Fermi level, and the hole barrier the Fermi level less its valence edge. The spacing is between the two facing planes of atoms. The work of separation parts the two without letting either relax.", "free_sheet": {"structure": "puckered", "lattice_A": [3.768, 4.628], "ionisation_energy_eV": 5.114, "electron_affinity_eV": 3.244}, "values": {"electron_barrier_eV": 0.768, "hole_barrier_eV": 1.102, "work_function_of_slab_underside_eV": 4.135, "vacuum_level_change_on_adding_sheet_eV": 0.06, "rigid_work_of_separation_J_per_m2": 1.402, "spacing_between_outer_planes_A": 2.688}, "cells": [{"contact_thickness": "4 planes", "contact_strains": [0.0238, -0.035], "area_A2": 34.88, "weight": 0.5, "values": {"electron_barrier_eV": 0.778, "hole_barrier_eV": 1.092, "work_function_of_slab_underside_eV": 4.145, "vacuum_level_change_on_adding_sheet_eV": 0.061, "rigid_work_of_separation_J_per_m2": 1.386, "spacing_between_outer_planes_A": 2.69}, "largest_force_eV_per_A": 0.008, "structure_from_learned_potential": {"cell_A": [[0.0, 4.628, 0.0], [-7.537, 0.0, 0.0], [0.0, 0.0, 26.314]], "symbols": ["Ge", "Ge", "Se", "Se", "Ge", "Ge", "Se", "Se", "Mo", "Mo", "Si", "Si", "Si", "Si", "Mo", "Mo", "Si", "Si", "Si", "Si", "Mo", "Mo", "Si", "Si", "Si", "Si", "Mo", "Mo", "Si", "Si", "Si", "Si"], "positions_A": [[-4.601, -0.373, 16.524], [-2.642, 1.851, 18.985], [-4.499, 0.172, 19.136], [-2.746, 2.54, 16.397], [-0.547, -0.632, 16.179], [1.053, 1.778, 19.314], [-0.802, 0.147, 18.605], [1.248, 2.397, 16.891], [-0.033, -0.023, 13.772], [-3.723, 2.337, 13.786], [-5.004, 0.025, 13.874], [-1.201, 2.282, 13.74], [-2.537, 0.033, 13.729], [-6.287, 2.285, 13.802], [0.0, 2.314, 11.53], [-3.768, 0.0, 11.53], [-5.01, 2.314, 11.543], [-1.242, 0.0, 11.543], [-2.527, 2.314, 11.543], [-6.295, 0.0, 11.543], [0.0, 0.0, 9.278], [-3.768, 2.314, 9.278], [-5.01, 0.0, 9.25], [-1.242, 2.314, 9.25], [-2.527, 0.0, 9.25], [-6.295, 2.314, 9.25], [0.0, 2.314, 7.074], [-3.768, 0.0, 7.074], [-5.01, 2.314, 7.0], [-1.242, 0.0, 7.0], [-2.527, 2.314, 7.0], [-6.295, 0.0, 7.0]]}, "structure_after_dft": {"cell_A": [[0.0, 4.628, 0.0], [-7.537, 0.0, 0.0], [0.0, 0.0, 26.314]], "symbols": ["Ge", "Ge", "Se", "Se", "Ge", "Ge", "Se", "Se", "Mo", "Mo", "Si", "Si", "Si", "Si", "Mo", "Mo", "Si", "Si", "Si", "Si", "Mo", "Mo", "Si", "Si", "Si", "Si", "Mo", "Mo", "Si", "Si", "Si", "Si"], "positions_A": [[-4.677, -0.41, 16.503], [-2.704, 1.879, 18.95], [-4.566, 0.186, 19.116], [-2.786, 2.538, 16.368], [-0.576, -0.585, 16.194], [1.022, 1.801, 19.315], [-0.859, 0.153, 18.648], [1.174, 2.377, 16.881], [-0.03, -0.028, 13.762], [-3.723, 2.335, 13.781], [-4.994, 0.027, 13.943], [-1.202, 2.289, 13.743], [-2.542, 0.022, 13.726], [-6.291, 2.275, 13.824], [0.0, 2.314, 11.522], [-3.768, 0.0, 11.522], [-5.01, 2.314, 11.549], [-1.242, 0.0, 11.549], [-2.527, 2.314, 11.549], [-6.295, 0.0, 11.549], [0.0, 0.0, 9.281], [-3.768, 2.314, 9.281], [-5.01, 0.0, 9.25], [-1.242, 2.314, 9.25], [-2.527, 0.0, 9.25], [-6.295, 2.314, 9.25], [0.0, 2.314, 7.064], [-3.768, 0.0, 7.064], [-5.01, 2.314, 7.007], [-1.242, 0.0, 7.007], [-2.527, 2.314, 7.007], [-6.295, 0.0, 7.007]]}}, {"contact_thickness": "5 planes", "contact_strains": [0.0238, -0.035], "area_A2": 34.88, "weight": 0.5, "values": {"electron_barrier_eV": 0.759, "hole_barrier_eV": 1.112, "work_function_of_slab_underside_eV": 4.125, "vacuum_level_change_on_adding_sheet_eV": 0.059, "rigid_work_of_separation_J_per_m2": 1.419, "spacing_between_outer_planes_A": 2.686}, "largest_force_eV_per_A": 0.011, "structure_from_learned_potential": {"cell_A": [[0.0, 4.628, 0.0], [-7.537, 0.0, 0.0], [0.0, 0.0, 28.594]], "symbols": ["Ge", "Ge", "Se", "Se", "Ge", "Ge", "Se", "Se", "Mo", "Mo", "Si", "Si", "Si", "Si", "Mo", "Mo", "Si", "Si", "Si", "Si", "Mo", "Mo", "Si", "Si", "Si", "Si", "Mo", "Mo", "Si", "Si", "Si", "Si", "Mo", "Mo", "Si", "Si", "Si", "Si"], "positions_A": [[-4.605, -0.37, 18.811], [-2.645, 1.854, 21.263], [-4.504, 0.174, 21.414], [-2.749, 2.542, 18.674], [-0.55, -0.628, 18.454], [1.047, 1.78, 21.594], [-0.807, 0.15, 20.883], [1.245, 2.401, 19.172], [-0.033, -0.023, 16.046], [-3.724, 2.335, 16.056], [-5.003, 0.025, 16.158], [-1.201, 2.281, 16.02], [-2.539, 0.033, 16.01], [-6.288, 2.284, 16.088], [0.0, 2.314, 13.799], [-3.768, 0.0, 13.799], [-5.01, 2.314, 13.822], [-1.242, 0.0, 13.822], [-2.527, 2.314, 13.822], [-6.295, 0.0, 13.822], [0.0, 0.0, 11.548], [-3.768, 2.314, 11.548], [-5.01, 0.0, 11.534], [-1.242, 2.314, 11.534], [-2.527, 0.0, 11.534], [-6.295, 2.314, 11.534], [0.0, 2.314, 9.287], [-3.768, 0.0, 9.287], [-5.01, 2.314, 9.258], [-1.242, 0.0, 9.258], [-2.527, 2.314, 9.258], [-6.295, 0.0, 9.258], [0.0, 0.0, 7.083], [-3.768, 2.314, 7.083], [-5.01, 0.0, 7.0], [-1.242, 2.314, 7.0], [-2.527, 0.0, 7.0], [-6.295, 2.314, 7.0]]}, "structure_after_dft": {"cell_A": [[0.0, 4.628, 0.0], [-7.537, 0.0, 0.0], [0.0, 0.0, 28.594]], "symbols": ["Ge", "Ge", "Se", "Se", "Ge", "Ge", "Se", "Se", "Mo", "Mo", "Si", "Si", "Si", "Si", "Mo", "Mo", "Si", "Si", "Si", "Si", "Mo", "Mo", "Si", "Si", "Si", "Si", "Mo", "Mo", "Si", "Si", "Si", "Si", "Mo", "Mo", "Si", "Si", "Si", "Si"], "positions_A": [[-4.676, -0.414, 18.774], [-2.704, 1.877, 21.219], [-4.564, 0.183, 21.391], [-2.786, 2.535, 18.638], [-0.566, -0.585, 18.467], [1.023, 1.796, 21.591], [-0.858, 0.15, 20.916], [1.176, 2.375, 19.158], [-0.028, -0.028, 16.038], [-3.721, 2.336, 16.058], [-4.997, 0.025, 16.22], [-1.202, 2.289, 16.019], [-2.54, 0.022, 16.001], [-6.287, 2.275, 16.105], [0.0, 2.314, 13.801], [-3.768, 0.0, 13.801], [-5.01, 2.314, 13.823], [-1.242, 0.0, 13.823], [-2.527, 2.314, 13.823], [-6.295, 0.0, 13.823], [0.0, 0.0, 11.54], [-3.768, 2.314, 11.54], [-5.01, 0.0, 11.542], [-1.242, 2.314, 11.542], [-2.527, 0.0, 11.542], [-6.295, 2.314, 11.542], [0.0, 2.314, 9.284], [-3.768, 0.0, 9.284], [-5.01, 2.314, 9.257], [-1.242, 0.0, 9.257], [-2.527, 2.314, 9.257], [-6.295, 0.0, 9.257], [0.0, 0.0, 7.069], [-3.768, 2.314, 7.069], [-5.01, 0.0, 7.012], [-1.242, 2.314, 7.012], [-2.527, 0.0, 7.012], [-6.295, 2.314, 7.012]]}}], "notes_on_the_results": {"notes": ["in the first cell, the atoms of the sheet's lowest plane lie from 2.40 to 3.08 Å over the contact's top plane, and the barriers are means over places that differ by up to 0.06 eV", "in the second cell, the atoms of the sheet's lowest plane lie from 2.39 to 3.08 Å over the contact's top plane, and the barriers are means over places that differ by up to 0.05 eV", "the sheet is chemically bound, by over 1 J/m², so mixed states may lie in its gap, and the barriers only say where the free sheet's edges would lie"]}, "run_times": ["starting structure from the learned potential PET-MAD, 2 runs (32 to 38 atoms): 29 to 31 s each on 16 vCPUs (AMD EPYC).", "r²SCAN+rVV10 relaxation in our DFT code, 2 runs (32 to 38 atoms): 96 to 148 s each on 16 vCPUs (AMD EPYC).", "r²SCAN+rVV10 single point in our DFT code, 2 runs (32 to 38 atoms): 95 to 102 s each on 16 vCPUs (AMD EPYC, Intel Xeon).", "r²SCAN+rVV10 single points on the whole and its two parts in our DFT code, 2 runs (32 to 38 atoms): 38 to 58 s each on 16 vCPUs (AMD EPYC)."]}